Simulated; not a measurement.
{"formula": "Y2BeAlBO7", "space_group": "P2_1", "property": "effective masses", "method": {"name": "r²SCAN without spin–orbit coupling or phonons, as the bare bands' conductivity masses, averaged over each edge's carriers at 300 K", "program": "The DFT code and BoltzTraP2 26.3.1", "known_error": "We have no test on bands as narrow as its holes', whose masses depend strongly on the functional, and whose real carriers often hop as small polarons, while in our tests the electrons' masses of 12 semiconductors were 8% off HSE06's."}, "notes": ["A carrier's mass is the harmonic mean over directions.", "The distance to the next band is the least at one k-point, among the states within 0.1 eV of the edge.", "Coordinates of k are in the reciprocal axes of the conventional cell.", "The remaining notes are on the crystal's structure and ground state.", "The gap in r²SCAN is typically 20 to 30% too narrow, by our tests."], "values": {"electron_mass_mₑ": 1.0, "electron_masses_by_direction_mₑ": {"along b": 0.92, "at 21° from [10−1]": 1.0, "at 3° from [101]": 1.1}, "electron_density_of_states_mass_mₑ": 0.95, "effective_density_of_conduction_states_at_300_K_per_cm3": 2.3e+19, "conduction_bottom_at": "Γ", "distance_to_the_next_conduction_band_eV": 0.37, "hole_mass_mₑ": 5.4, "hole_masses_by_direction_mₑ": {"at 2° from the normal to the bc plane": 3.0, "along b": 7.9, "at 2° from c": 10}, "hole_density_of_states_mass_mₑ": 8.4, "effective_density_of_valence_states_at_300_K_per_cm3": 6.1e+20, "valence_top_at": "near k = (0.5, 0, −0.08)", "distance_to_the_next_valence_band_eV": 0.0}, "structure": {"cell": {"a": 4.706, "b": 7.311, "c": 7.325, "beta": 90.02}, "sites": [["Y", "2a", 0.0008, 0, 0.0954], ["Y", "2a", 0.0129, 0.3263, 0.4234], ["Be", "2a", 0.4475, 0.5298, 0.6134], ["Al", "2a", 0.4984, 0.6624, 0.2443], ["B", "2a", 0.4321, 0.8019, 0.8856], ["O", "2a", 0.2178, 0.0251, 0.3861], ["O", "2a", 0.2621, 0.3071, 0.1043], ["O", "2a", 0.2821, 0.3387, 0.6818], ["O", "2a", 0.2837, 0.5847, 0.4205], ["O", "2a", 0.2859, 0.7421, 0.0628], ["O", "2a", 0.292, 0.9825, 0.8409], ["O", "2a", 0.3191, 0.6775, 0.7507]], "relaxed_in": "r²SCAN", "starting_structure": "a calculated one from the Materials Project"}, "ground_state": {"method": "r²SCAN", "program": "dft", "energy_above_hull_meV_per_atom": 0, "magnetic_order": "none"}, "run_times": {"this_property": ["r²SCAN single point with band energies, 5 runs (24 atoms, 40 k-points): from 11 s (bands at 66 k-points) to 43 s (bands at 320 k-points) on 16 vCPUs (AMD EPYC), summing to 2.3 min.", "r²SCAN single point with band energies (24 atoms, 40 k-points, bands at 1 k-point): 17 s on 4 vCPUs (AMD EPYC).", "BoltzTraP2, band interpolation and Boltzmann transport (24 atoms, 8 bands, 532 irreducible k-points): 7 s on 4 vCPUs (Intel Xeon).", "Together these used 38 vCPU-minutes."]}}